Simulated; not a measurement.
{"film": "amorphous In–Ga–Zn oxide (In:Ga:Zn = 1:4:1)", "defect": "one added H", "method": "Plane-wave PAW DFT in VASP 6.6.1, with the potentials In_d, Ga_d_GW, Zn, O and H, at 450 eV, in a periodic amorphous cell of about 72 metal atoms, made self-consistent at the one k-point (¼, ¼, ¼). Each run begins with a rough one in PBEsol, which in a charged cell gives a BRMIX warning, as it starts from neutral atoms. Every run is a single point at a structure that r²SCAN relaxed in our DFT code, in a cell that a learned potential had quenched. A defect's structure is a minimum from a search about one site. It needn't be the lowest there, nor its charge the stable one. The cell has one defect for about 100 O, and a uniform background cancels any charge. Its O are matched to the perfect film's by the least movement, which also names any vacant site, and a distance from the defect is from the nearest of that site and its H. r²SCAN and LAK are meta-GGAs, and HSE06 is a screened hybrid. A shift is a core electron's binding energy, as XPS sees it, less its element's mean in the perfect cell. An initial-state shift has no hole, and is that of the depth of r²SCAN's 1s level, for the metals too. A shift with the hole comes from the cost in total energy of taking an electron from one atom's O 1s, In 3d, Ga 2p or Zn 2p shell and out of the cell, while the valence electrons relax, without spin, and the atoms and the other core electrons are held. That cost less the 1s level's depth is set against its mean over eight O, or two atoms of that metal, drawn at random from the perfect cell, and the difference is added to the initial-state shift. A defect's cell is aligned with the perfect one on the levels of the half of the atoms that lie furthest from the defect. The atoms described are any hydroxyl's O, the nearest metal to any H on metal and, where electrons are trapped, the nearby metal or pair of metals whose spheres gain most s electrons in r²SCAN. Beside an H, those must also match the metals that hold the electrons in our DFT code. If that leaves no O or no metal, the most changed one is added, which is that within 4 Å whose 1s level the defect moves most, up or down. In, Ga and Zn count as bonded to O within 2.65, 2.35 and 2.5 Å, and to H within 2.45, 2.2 and 2.25, and H to O within 1.3.", "film's_making": "The film is modelled by 8 cubic, periodic and stoichiometric cells of 174 atoms, with no surface and no hydrogen of their own. A learned potential cooled each from a melt, at 10 K/ps from 1,900 to 700 K, at no pressure. r²SCAN relaxed the cells to zero pressure, though a cube keeps a shear stress of about 1 GPa, and aged them: it put a vacancy (neutral, and +2) or a proton at each O, or a hydride beside each metal atom, relaxed, undid that and relaxed again, and kept any form that was over 0.04 eV lower with no O–O or metal–metal bond. A wider search can still find lower ones. A sputtered or ALD film isn't made so, and its structure may differ.", "known_errors": "An initial-state shift can have the wrong sign beside a defect: in our first 450 or so defects, r²SCAN's hole added 0.4 to 1.0 eV at a hydroxyl, and took 0.3 to 1.0 eV from a metal with trapped electrons, 0.2 ± 0.1 from a hydride's metal and 0.1 ± 0.2 from an O beside a vacancy. Beside a charged defect that was alone, with no free carriers, the shifts would be roughly 0.2 eV higher for each positive charge and lower for each negative one, which can be 100% of them, and that isn't added. The few drawn atoms leave the zero of the shifts with a hole unsure by about 0.04 eV, or 8% of a shift of 0.5 eV. In five defects' cells, a cutoff of 600 eV or four k-points moved r²SCAN's shifts by at most 0.01 eV, or 2% of their mean size. Between gases, such shifts were within about 5% of those of PySCF with all electrons, though each metal had only two or three gases. No larger cell was tried, and no second code has repeated a film.", "lab_check": "Against hydroxyls' measured O 1s shifts in eight crystalline hydroxides and oxyhydroxides, r²SCAN's were 14% (0.16 eV) off on average, mostly too small, which passes our bar of 25%. LAK's and HSE06's were 12% off. In amorphous InGaZnO₄, ZnGa₂O₄ and ZnAl₂O₄, seven separations of O 1s from a metal's line, less the same in that metal's own oxide, were 92% (0.23 eV) off in r²SCAN, which misses that bar, though the sources themselves scatter by 0.1 to 0.3 eV. The shifts of metal–metal bonds in GaSe and InSe had the right sign and were 33% too small, but are too few for a test. No shift at a vacancy or a hydride was checked.", "series": "XPS shifts: added H atoms in amorphous In–Ga–Zn oxide (In:Ga:Zn = 1:4:1)", "cell": {"name": "cell 6, site 131", "atoms_with_no_defect": "In12 Ga48 Zn12 O102", "side_Å": 13.08, "film's_density_g/cm³": 5.53}, "charge": "+1", "hydrogen_is": "a hydroxyl", "atoms_within_4_Å_of_the_defect_or_described_below,_by_their_numbers_in_this_cell,_xyz_in_Å": "H 174: 0.00 0.00 0.00; O 113: 0.36 0.57 0.70; O 125: -0.45 0.26 -1.94; Ga 52: -0.88 1.95 0.89; O 142: -0.17 -2.16 0.83; Ga 14: 1.19 -0.66 -2.25; In 1: 0.91 -0.82 2.37; O 81: 2.47 0.45 -1.53; Zn 60: 2.37 1.75 -0.17; O 133: -0.96 2.84 -0.70; Ga 39: -1.80 -0.93 -2.43; O 73: 1.83 -2.25 -1.42; Ga 17: -0.74 2.10 -2.38; Ga 33: 1.42 -2.95 0.26; O 131: -2.53 1.51 1.65; Ga 41: -1.91 -2.57 1.16; O 150: -1.09 -2.54 -2.08; O 92: -2.94 -1.11 1.48; O 164: 2.45 -2.11 1.55; O 97: -0.83 -0.33 3.60; O 80: -0.20 3.02 2.19; O 168: -3.35 -0.41 -1.62; Ga 53: -2.47 0.04 2.85; O 75: 2.00 0.84 3.13; O 170: 2.28 2.93 1.29", "atoms": [{"line": "O 1s of atom 113", "is": "a hydroxyl's O", "neighbours_(and_how_many_O_each_metal_has)": "Ga at 1.87 Å (4 O), In at 2.24 Å (6 O), Zn at 2.49 Å (4 O); H at 0.973 Å", "from_the_defect_Å": 0.97, "in_the_perfect_film": "Ga at 1.81 Å (4 O), Zn at 2.03 Å (4 O), In at 2.12 Å (6 O)", "moved_from_there_Å": 0.21, "initial-state_shift_in_r²SCAN_eV": 1.62, "of_which_the_change_from_the_perfect_film_eV": 1.82, "shift_with_the_hole_eV": {"r²SCAN": 2.15, "LAK": 2.28, "HSE06": 2.21}}, {"line": "Zn 2p of atom 60", "is": "the most changed metal within 4 Å", "neighbours": "O at 1.88, 1.89, 2.06 and 2.49 Å; nearest metal Ga at 2.92 Å", "from_the_defect_Å": 2.95, "in_the_perfect_film": "O at 1.92, 1.93, 2.03 and 2.24 Å; nearest metal Ga at 3.01 Å", "moved_from_there_Å": 0.27, "initial-state_shift_in_r²SCAN_eV": 1.08, "of_which_the_change_from_the_perfect_film_eV": 0.52, "shift_with_the_hole_eV": {"r²SCAN": 0.96, "LAK": 1.01, "HSE06": 0.99}}], "other_atoms_within_4_Å": {"columns": "the atom (and its neighbours), its distance from the defect in Å, its initial-state shift in r²SCAN, and the change in that from the perfect film, in eV", "rows": ["O 125 (Ga3) 2.01 1.05 0.37", "Ga 52 (4 O) 2.32 0.63 0.49", "O 142 (InGa2) 2.32 0.17 0.27", "Ga 14 (4 O) 2.63 0.45 0.27", "In 1 (6 O) 2.67 0.11 0.31", "O 81 (Ga2Zn) 2.94 0.55 0.36", "O 133 (Ga2Zn) 3.08 0.59 0.23", "Ga 39 (4 O) 3.17 0.18 0.10", "O 73 (Ga3) 3.23 0.71 0.15", "Ga 17 (4 O) 3.26 0.61 0.22", "Ga 33 (4 O) 3.29 0.19 0.16", "O 131 (Ga3) 3.38 0.70 0.13", "Ga 41 (4 O) 3.41 0.07 0.10", "O 150 (Ga2Zn) 3.46 -0.09 0.02", "O 92 (Ga2Zn) 3.48 -0.34 0.04", "O 164 (InGa2) 3.59 -0.33 0.16", "O 97 (In2Ga) 3.71 0.25 0.12", "O 80 (Ga3) 3.74 0.31 0.24", "O 168 (InGaZn2) 3.74 0.13 0.01", "Ga 53 (4 O) 3.77 -0.02 0.08", "O 75 (In2Ga) 3.80 -0.10 0.20", "O 170 (Ga2Zn) 3.93 -0.19 0.22"]}, "initial-state_shifts_in_r²SCAN_of_the_cell's_101_O_other_than_a_hydroxyl's": {"mean_change_from_the_perfect_film_of_the_14_within_4_Å_eV": 0.18, "greatest_eV": {"here": 1.05, "at_the_same_sites_in_the_perfect_film": 0.88}, "number_over_+0.8_eV": {"here": 2, "at_the_same_sites_in_the_perfect_film": 1}}, "rough_addition_to_the_shifts_beside_the_defect_if_it_were_alone,_with_no_background_or_free_carriers,_as_a_point_charge_in_the_film's_calculated_static_permittivity_eV": 0.21, "mean_seconds_for_one_hole_on_16_vCPUs,_with_the_last_two_starting_from_r²SCAN's_orbitals": {"the start in PBEsol": 250, "r²SCAN": 393, "LAK": 356, "HSE06": 2570}, "run_times": ["r²SCAN ground state, with core levels and field gradients, in VASP, 2 runs (174 to 175 atoms): 579 to 755 s each on 16 vCPUs (AMD EPYC, Intel Xeon).", "single points with a core hole in r²SCAN, then LAK, then HSE06, in VASP, 2 runs (175 atoms): 3,051 to 4,092 s each on 16 vCPUs (Intel Xeon).", "LAK ground state, with core levels and field gradients, in VASP (175 atoms): 673 s on 16 vCPUs (Intel Xeon).", "HSE06 ground state, with core levels and field gradients, in VASP (175 atoms): 3,042 s on 16 vCPUs (AMD EPYC)."]}